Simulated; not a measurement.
{"formula": "RhPt6Zn", "space_group": "P4/mmm", "property": "optical response and colour of a metal", "method": {"name": "r²SCAN", "program": "dft", "known_error": "In our tests on 21 metals, its reflectance near 633 nm missed the measured one by 4 percentage points in the median, but by 19 to 28 in copper, TiN and AuAl₂, and in an earlier test by 38 in VN."}, "notes": ["The spectrum is that of independent particles, without local fields or spin–orbit coupling. The free electrons' damping isn't calculated, but taken as 0.1 eV. The transitions between bands are smeared by 0.1 eV, and their lifetimes, which would smooth peaks and dips, are left out.", "A reflectance is a flat surface's at normal incidence, and the colour is that of its mirror reflection in daylight. They and ε are means over polarisations. The film is free-standing and has that mean ε, and the sunlight is AM1.5G. The sphere is far smaller than the wavelength, and a value for a range is a mean over photon energy.", "These are the figures of the magnetic order that is given, and can change much with that order. The plasma energy and colour can be far off if the moments are false.", "The lowest plasmon is taken as the first energy at which ε₁ rises through zero with an ε₂ under 2, or under 5 if that zero is sharp.", "The remaining notes are on the crystal's structure and ground state.", "The magnetic orders were compared without spin–orbit coupling, which is strong on Rh, and can change which is lowest.", "r²SCAN can give a metal moments that are too large, or that the real one lacks, and can choose the wrong order."], "values": {"unscreened_plasma_energy_of_free_electrons_eV": 5.86, "least_unscreened_plasma_energy_over_polarisations_eV": 5.78, "polarisation_of_plasmon_and_onset": "none, as they are those of the mean ε", "lowest_plasmon_eV": null, "interband_onset_eV": null, "reflectance_percent": {"450 nm": 65, "550 nm": 72, "633 nm": 74, "650 nm": 75}, "permittivity_at_633_nm": {"ε1": -20, "ε2": 26}, "interband_ε2": {"0.5 eV": 110, "0.75 eV": 73, "1 eV": 58, "1.25 eV": 47, "1.5 eV": 41, "2 eV": 24, "3 eV": 13, "5 eV": 5.3}, "plasmonic_quality_−ε1/ε2_at_633_nm": 0.8, "colour_CIELAB": {"L*": 88, "a*": 0, "b*": 5, "C*": 5}, "sunlight_absorbed_by_an_opaque_piece_percent": 26, "daylight_through_a_10_nm_film_percent": 18, "width_of_hyperbolic_range_eV": 0.0, "absorption_of_a_small_sphere_in_water_um2_per_um3": {"400 to 700 nm": 12, "700 to 1350 nm": 2.6}, "mean_interband_ε2_from_800_to_2500_nm": 62}, "structure": {"cell": {"a": 5.525, "c": 3.904}, "sites": [["Rh", "1a", 0, 0, 0], ["Pt", "2f", 0, 0.5, 0], ["Pt", "4k", 0.2505, 0.2505, 0.5], ["Zn", "1c", 0.5, 0.5, 0]], "relaxed_in": "r²SCAN", "starting_structure": "a calculated one from the Alexandria database"}, "ground_state": {"method": "r²SCAN", "program": "dft", "energy_above_hull_meV_per_atom": 21, "magnetic_order": "ferromagnetic"}, "notes_on_the_results": {"notes": ["The free electrons' plasma energy is 5.86 eV (5.9 across c and 5.8 along c). The mean ε₁ first rises through zero at 6.09 eV, but with an ε₂ of 4.0 that is too damped to count as a plasmon. With such a loss a zero counts only if its width is under a fifth of its energy, and this one's width is 2.87 eV. The mean ε has no plasmon up to 24 eV.", "The mean ε₂ of the transitions between bands is already over 1 at 0.3 eV, the lowest energy that is looked at, so no onset is given.", "The absorption of a small sphere of it in water has no strong, clear peak between 0.5 and 5 eV, but rises to 98 μm² per μm³ by 5 eV. The sphere's plasmon needs ε₁ near −3.5 and a small ε₂.", "From 7.10 eV to 7.51 eV, ε₁ is negative for one polarisation and positive for another. But to count as hyperbolic it has to be larger in size than ε₂ in both, and no such range is 0.05 eV wide. Within that stretch it comes nearest at 7.40 eV, where ε is −0.16 + 4.7i across c and 0.37 + 4.8i along c."]}, "run_times": {"this_property": ["r²SCAN single point with independent-particle optics (8 atoms, 784 k-points, 392-point k-mesh for the optics, 144 bands, k·p interpolation between the k-points, spin-polarised): 2.9 min on 4 vCPUs (Intel Xeon)."]}}